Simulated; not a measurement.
{"title": "Dissociative adsorption, on bare Pt(111): AlHMe₂ monomer dissociates at its bond to H", "sort": "dissociative adsorption", "process": "Steps of this sort occur in chemical vapour and atomic layer deposition. These molecules and this surface are one of many combinations that were calculated for comparison, and need not be a working process.", "equation": "AlHMe₂ → AlMe₂* + H*", "notation": "A star marks what is bound to the surface. Me is methyl. AlHMe₂ arrives as a monomer. Such compounds can form dimers or chains, and the energies leave out what it takes to part those.", "surface": "bare Pt(111)", "molecules": ["AlHMe₂, hydridodimethylaluminium (DMAH)"], "series": [{"series": "on several surfaces: AlHMe₂ monomer dissociates at its bond to H", "what_changes": "the surface", "here": "bare Pt(111)"}], "method": {"slab": "The slab was cut from the bulk crystal, with 4 atomic layers. The lowest 2 are held at the bulk's places. The cell has r²SCAN+rVV10's own lattice constants. For this record DFT relaxed all but the 32 held atoms of the slab's 64 (Pt₆₄), in a periodic cell of 11.10 by 11.10 Å at 120° (1.07 nm²) that is 25 Å high.", "dft": "Plane-wave PAW DFT in our DFT code, with a cutoff of 570 eV (around which the plane waves fade out), a 3×3 mesh of k-points centred on Γ, Gaussian smearing of 0.2 eV and a dipole correction. Each gas is one molecule in a box, at the same cutoff. Structures were converged on r²SCAN+rVV10's own forces, to 0.03 eV/Å unless a doubt says otherwise, by our optimiser, in which a learned potential only chooses the next point. Each energy is then a single point with a search for lower electronic states, magnetic ones included. The values in rev-vdW-DF2 and RPBE are such single points on r²SCAN+rVV10's structures, and not those methods' own minima or saddles. RPBE has no dispersion term, so can put a state that dispersion binds, as it does a large adsorbed molecule, far too high.", "search": "Paths were searched with the potential PET-MAD (PET-MAD-S 1.6, learned from r²SCAN without spin), with D3(BJ) added. From 2 choices of reacting atoms it relaxed 224 poses with the bonds half made, tried to climb from 41 of them to saddles, and drove the bonds from 20 other starts, and found 23 paths, repeats included. The choices were of these sorts: over one Pt atom; with the molecule's Al brought to a Pt atom bonded to nine Pt, and its H to a Pt atom bonded to nine Pt. A second learned potential made 126 further searches for saddles and relaxed 200 poses of the adsorbed gas. One of the lowest paths was then tried in DFT. A lower path, or another reaction altogether, may exist. Any barrier between the gas and the path's start wasn't searched for in DFT.", "zero_point_terms": "They are harmonic, from the vibrations of 12 atoms at and around the reacting bonds, with all the others held. Each is for r²SCAN+rVV10's own states, and needn't suit a method whose value is between others."}, "known_errors": ["This sort of step missed our check against measurements. Against 10 barriers from the gas to the dissociation of H₂, CH₄ and NH₃ on elemental metals, derived from experiments, r²SCAN+rVV10 was off by 0.34 eV on average (55% of their mean size), and too low in 9. Of 24 differences over 0.3 eV between those cases, r²SCAN+rVV10 had the right sign in 24, and was off by 0.26 eV (35%) on average. Most of the references are for a rigid face, where ours relaxes. That of H₂ on Ru is on the way in from the gas, where ours is a later saddle. No precursor was checked.", "In 97 random steps of this kind, searched with one potential, a second search with twice the tries found a path more than 0.1 eV lower, or one with no barrier, in 16, where barriers averaged 0.9 eV. Three slower ones hadn't ended, and neither search can find a mechanism that wasn't among its routes.", "On our structures, mostly of non-metals, VASP's single points repeated 133 of r²SCAN+rVV10's barriers to 0.008 eV on average (1% of their mean size), and 159 reaction energies to 0.012 eV (1%). A finer k-mesh moved such values by under 0.01 eV on average (under 1%), and by 0.17 eV at most.", "Energies are electronic ones, extrapolated to no smearing, with no zero-point, thermal or entropy terms and no spin–orbit coupling. They hold for this slab and coverage, and the slab's size wasn't varied for this case."], "doubts": ["Some of these results are doubtful; see the notes after them."], "reacting_bonds": {"site_and_mechanism": "with the molecule's Al brought to a Pt atom bonded to nine Pt, and its H to a Pt atom bonded to nine Pt (as the search began, since a pair that it drew together doesn't meet on the path)", "bonds_to_break": ["Al65–H66"], "pairs_that_the_search_drew_together": ["Al65–Pt60", "H66–Pt57"]}, "outcome": "No barrier was found along this path. DFT followed it downhill to the reacted state. It starts 0.39 eV below the reactants apart, with the gas's nearest atom 2.7 Å from one of the surface's.", "values": [{"quantity": "barrier from the path's start to its end", "definition": "No saddle was found, in r²SCAN+rVV10. The other methods didn't test that.", "eV": {"r²SCAN+rVV10": 0.0}}, {"quantity": "reaction energy, with further reactions", "definition": "The energy of the path's end less that of the reactants apart. It's negative where the step releases energy. The product is the minimum in which this path ends, and may not be the lowest. It isn't that of the equation as written, since other bonds have changed too (in the path's end, Pt56–Al65, Pt56–C67 and Pt57–Al65 formed, and Al65–C67 parted).", "eV": {"r²SCAN+rVV10": -3.91, "rev-vdW-DF2": -3.38, "RPBE": -2.35}, "agreement": "The slab's 2 methods with dispersion agree on the sign, and span 0.53 eV, or 14% of r²SCAN+rVV10's value. RPBE, without dispersion, has the same sign as r²SCAN+rVV10.", "zero_point_term_to_add_eV": {"r²SCAN+rVV10": 0.08}}], "states": {"about": "All of these are r²SCAN+rVV10's, unless a key names another method. An atom's number is its place in the cell, and a bonded neighbour is any atom within about 1.3 times the sum of the covalent radii, which at a saddle can be a mere contact. Energies count from the surface before the step, with any arriving gas far away. Where a molecule has no bound empty level, its LUMO is a state of its box. A d band's centre is taken from 10 eV below the Fermi level to 5 eV above. The dipole is the whole cell's, and is positive where its positive end is on top.", "in_order": [{"state": "the surface before the step", "is": "a minimum", "bonded_neighbours_Å": {"Pt57": "9 Pt at 2.78 to 2.79", "Pt60": "9 Pt at 2.77 to 2.79"}, "bader_charges_e": {"Pt57": -0.05, "Pt60": -0.05}, "work_function_eV": 5.82, "d_band_centres_from_the_fermi_level_eV": {"Pt57": -2.42, "Pt60": -2.43}, "dipole_e_Å": 0.0}, {"state": "the arriving gas", "is": "a molecule of AlC₂H₇", "lengths_Å": {"Al65–H66": 1.59}, "bonded_neighbours_Å": {"Al65": "H66 1.59, C71 1.95, C67 1.95", "H66": "Al65 1.59"}, "bader_charges_e": {"Al65": 2.32, "H66": -0.77}, "homo_lumo_gap_eV": {"r²SCAN+rVV10": 5.52}}, {"state": "the path's start", "is": "no minimum, but the point from which DFT's free relaxation began, as the potential's search placed it", "energy_eV": -0.39, "lengths_Å": {"Al65–H66": 1.62, "Al65–Pt60": 4.26, "H66–Pt57": 3.9}}, {"state": "the path's end", "is": "a minimum", "energy_eV": -3.91, "lengths_Å": {"Al65–H66": 2.26, "Al65–Pt60": 2.45, "H66–Pt57": 3.81}, "bonded_neighbours_Å": {"Pt57": "Al65 2.37, 9 Pt at 2.70 to 2.95", "Pt60": "H66 1.57, Al65 2.45, 9 Pt at 2.75 to 2.95", "Al65": "C71 1.94, C67 2.52, Pt57 2.37, Pt60 2.45, Pt56 2.57", "H66": "Pt60 1.57"}, "bader_charges_e": {"Pt57": -0.56, "Pt60": -0.41, "Al65": 2.29, "H66": -0.04, "sum over the atoms from the gas": 1.4}, "work_function_eV": 4.99, "dipole_e_Å": 0.48, "other_bonds_since_the_reactants": "Pt56–Al65, Pt56–C67, Pt57–Al65 and Pt60–H66 formed, and Al65–C67 parted"}]}, "structures": {"about": "Positions in Å of the reacting groups and the atoms that hold them, with the vacuum along +z. The slab is periodic in its plane, so two bonded atoms may be printed a cell apart. The minima and saddles are r²SCAN+rVV10's.", "the path's start": "Pt56 4.16 4.01 12.80; Pt57 5.55 6.41 12.80; Pt60 6.93 4.01 12.88; Al65 6.42 4.06 17.11; H66 6.84 3.97 15.54; C67 4.62 3.57 17.66; H68 3.86 4.25 17.24; H69 4.51 3.61 18.75; H70 4.33 2.57 17.34; C71 7.73 4.61 18.44; H72 8.12 3.72 18.95; H73 8.59 5.15 18.04; H74 7.26 5.22 19.21", "the path's end": "Pt56 4.13 3.96 13.08; Pt57 5.55 6.49 12.82; Pt60 7.01 3.93 12.96; Al65 5.76 5.08 14.72; H66 7.44 3.60 14.43; C67 3.73 3.65 15.11; H68 3.45 4.57 15.64; H69 4.54 3.13 15.63; H70 2.86 2.98 15.15; C71 6.09 5.42 16.59; H72 6.19 4.50 17.17; H73 7.03 5.99 16.68; H74 5.30 6.02 17.04"}, "notes_on_the_results": {"doubts": ["Off the path, the search met a minimum at -2.96 eV in r²SCAN+rVV10, in which bonds have already changed (Pt56–Al65, Pt56–C71, Pt57–Al65 and Pt60–C67 formed, and Al65–C67 and Al65–C71 parted). So there may be an easier way, and no value counts from it.", "By the path's end, Pt56–Al65, Pt56–C67 and Pt57–Al65 formed, and Al65–C67 parted too. The equation doesn't show that, and the energies include it.", "The program warned of the electronic state or energy of the surface before the step (unconfirmed nonmagnetic state).", "The program warned of the electronic state or energy of the path's start (unconfirmed nonmagnetic state).", "The program warned of the electronic state or energy of the path's end (unconfirmed nonmagnetic state)."]}, "run_times": ["search for the step's paths with the learned potential PET-MAD and D3(BJ) (74 atoms): 2,054 s on 16 vCPUs (Intel Xeon).", "first guesses at the step's saddles with the learned potential PET-MAD and D3(BJ) (74 atoms): 386 s on 16 vCPUs (AMD EPYC).", "searches for saddles and their ends with a learned potential, and not DFT, 2 runs (74 atoms): 9 to 14 s each on one shared H100.", "relaxations with a learned potential, and not DFT, 2 runs (74 atoms): 27 to 41 s each on one shared H100.", "checks of the proposed structures with the learned potential PET-MAD and D3(BJ), 2 runs (74 atoms): 22 to 66 s each on 8 vCPUs (AMD EPYC).", "r²SCAN+rVV10 relaxation in our DFT code, with the learned potential PET-MAD choosing the steps, 6 runs (64 to 74 atoms): 84 to 647 s each on 16 vCPUs (AMD EPYC, Intel Xeon).", "r²SCAN+rVV10 single point in our DFT code, with a search for lower electronic states, 8 runs (64 to 74 atoms): 1,506 to 5,668 s each on 16 vCPUs (AMD EPYC, Intel Xeon, Intel Xeon 6975P-C).", "r²SCAN+rVV10 relaxation of a molecule in our DFT code, with the learned potential PET-MAD choosing the steps (10 atoms): 58 s on 8 vCPUs (AMD EPYC).", "r²SCAN+rVV10 single point of a molecule in our DFT code, with a search for lower electronic states (10 atoms): 51 s on 8 vCPUs (AMD EPYC).", "r²SCAN+rVV10 search for saddles and their ends in our DFT code, with the learned potential PET-MAD choosing the steps (74 atoms): 1,156 s on 16 vCPUs (AMD EPYC).", "search for the lowest product with the learned potential PET-MAD and D3(BJ) (74 atoms): 367 s on 16 vCPUs (AMD EPYC).", "rev-vdW-DF2 single point of a molecule in our DFT code, with a search for lower electronic states (10 atoms): 35 s on 8 vCPUs (Intel Xeon).", "RPBE single point of a molecule in our DFT code, with a search for lower electronic states (10 atoms): 18 s on 8 vCPUs (AMD EPYC).", "rev-vdW-DF2 single point in our DFT code, with a search for lower electronic states (64 atoms): 333 s on 16 vCPUs (AMD EPYC).", "RPBE single point in our DFT code, with a search for lower electronic states (64 atoms): 292 s on 16 vCPUs (AMD EPYC).", "rev-vdW-DF2 single points on 2 structures in our DFT code, with a search for lower electronic states (74 atoms): 1,590 s on 16 vCPUs (Intel Xeon 6975P-C).", "RPBE single points on 2 structures in our DFT code, with a search for lower electronic states (74 atoms): 1,649 s on 16 vCPUs (Intel Xeon).", "r²SCAN+rVV10 force constants by finite differences in our DFT code, 3 runs (64 to 74 atoms): 392 to 2,916 s each on 16 vCPUs (AMD EPYC, Intel Xeon).", "r²SCAN+rVV10 force constants by finite differences in our DFT code (10 atoms): 386 s on 8 vCPUs (Intel Xeon)."]}